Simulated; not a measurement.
{"formula": "ZnCoGe2O6", "space_group": "P-1", "property": "refractive index and optical absorption", "method": {"name": "r²SCAN+U by independent particles, moved to HSE06's gap, without excitons, local fields, phonons or spin–orbit coupling", "program": "dft", "known_error": "We have no test on magnets, and in our tests on 54 other crystals with direct gaps over 1.2 eV, it missed the refractive index measured below the gap by 3% on average."}, "notes": ["In a magnet one shift for all transitions is crude, and those within an ion's own shell, which colour many such crystals, are missing.", "The onsets share the error of HSE06's gap. In our tests on 44 magnetic insulators of 3d metals, HSE06 missed the measured gap, mostly an edge of absorption, by 0.7 eV on average, and was usually too wide.", "The remaining notes are on the crystal's structure and ground state.", "In our tests on oxides, the gap in r²SCAN with a U missed measured ones by 0.5 eV on average, and was about as often too wide as too narrow.", "r²SCAN+U can choose the wrong magnetic order, or give one to a crystal that really has none.", "With a U, an order of the d orbitals can distort a crystal far more than it really does."], "structure": {"cell": {"a": 5.188, "b": 6.65, "c": 6.651, "alpha": 85.64, "beta": 81.08, "gamma": 80.69}, "sites": [["Zn", "2i", 0.2494, 0.264, 0.233], ["Co", "2i", 0.251, 0.9089, 0.5937], ["Ge", "2i", 0.2192, 0.7914, 0.1063], ["Ge", "2i", 0.2798, 0.3939, 0.707], ["O", "2i", 0.0829, 0.2928, 0.9261], ["O", "2i", 0.1114, 0.6276, 0.6393], ["O", "2i", 0.1356, 0.9724, 0.2916], ["O", "2i", 0.3643, 0.2063, 0.5279], ["O", "2i", 0.3862, 0.8597, 0.8732], ["O", "2i", 0.4184, 0.573, 0.2082]], "relaxed_in": "r²SCAN+U (U = 2.3 eV on Co)", "starting_structure": "a calculated one from the Materials Project"}, "values": {"refractive_index_at_long_wavelengths": 1.9, "electronic_permittivity": 3.6, "refractive_index_at_589_nm": 1.93, "refractive_index_at_589_nm_by_polarisation": {"at 43° from a": 1.92, "at 47° from c": 1.93, "at 48° from a": 1.95}, "birefringence_at_long_wavelengths": 0.035, "birefringence_at_589_nm": 0.035, "abbe_number": 32, "onset_of_direct_absorption_at_1_per_μm_eV": 4.04, "onset_above_band_gap_eV": 1.09, "onset_of_direct_absorption_at_10_per_μm_eV": 4.93, "direct_absorption_at_589_nm_per_μm": 0, "efficiency_of_an_ideal_solar_cell_0.5_μm_thick_by_direct_absorption_percent": 0.6}, "ground_state": {"method": "r²SCAN+U", "program": "dft", "energy_above_hull_meV_per_atom": 38, "magnetic_order": "antiferromagnetic"}, "notes_on_the_results": {"notes": ["Every transition is moved up by 0.80 eV, which makes the least direct gap 3.01 eV, as in HSE06. The band gap in HSE06 is 2.95 eV, and without phonons nothing is absorbed between the two.", "The transition across r²SCAN+U's least direct gap is weak: its Kane energy 2|p|²/m is 0.01 eV, as a mean over polarisations. That is summed over the 2 transitions within about 0.03 eV of the lowest. The first transition at that point whose mean Kane energy is 1 eV or more lies 1.57 eV higher.", "Direct absorption that is under 1 per μm, but can still matter in a thick piece, begins at the least direct gap of 3.01 eV.", "Some polarisation reaches 1 per μm at 3.92 eV, and at 4.27 eV all of them do, a spread of 0.36 eV. The first polarisation lies at 38° from a and the last at 45° from b, 88° apart.", "Sunlight (AM1.5G) offers 2.2 mA/cm² above the band gap of 2.95 eV, of which a film 500 nm thick on a mirror, with no reflection at its front, absorbs 0.3 by direct transitions. With only the radiative loss of a perfect absorber with that gap, a film's efficiency would be 0.6%.", "The remaining notes are on the crystal's structure and ground state.", "The crystal's structure is within 0.1 Å of space group C2/c.", "The crystal's relaxation began in space group C2/c with 20 atoms in the primitive cell, and didn't keep that symmetry."]}, "run_times": {"this_property": ["HSE06 single point with band energies (40 atoms, 16 k-points, bands at 4 k-points, spin-polarised): 1.8 min on 32 vCPUs (AMD EPYC).", "r²SCAN+U single point with independent-particle optics, 2 runs (40 atoms, 96 k-points, spin-polarised): 2.8 min (1 k-point for the optics, 74 empty bands) and 2.0 h (124 empty bands) on 16 vCPUs (AMD EPYC).", "Together these used 34 vCPU-hours."]}}